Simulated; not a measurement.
{"formula": "TlThCl5", "space_group": "Immm", "property": "spin–orbit splittings at the band edges", "method": {"name": "r²SCAN with spin–orbit coupling", "program": "dft", "known_error": "In our tests on 11 semiconductors with no atom heavier than tellurium, r²SCAN's split-off energies were typically 5% under the measured ones (in Carrier and Wei, arXiv:cond-mat/0403409), while its gaps are usually too narrow, and its spin splittings have had only one test against measurement (Sakano et al., arXiv:1205.3005)."}, "notes": ["The bands, and so the gap, were made self-consistent with spin–orbit coupling, with no atom moved.", "The crystal has an inversion, which with time reversal keeps every level twofold, so no band's spins are split.", "Coordinates of k are in the reciprocal axes of the conventional cell.", "The remaining notes are on the crystal's structure and ground state.", "Without spin–orbit coupling, the gap in r²SCAN+rVV10 of a halide of Tl or Pb is typically about 10% too narrow.", "With spin–orbit coupling a gap in r²SCAN+rVV10 is usually too narrow, so it needn't be nearer the real one than the gap without."], "structure": {"cell": {"a": 5.532, "b": 8.813, "c": 11.481}, "sites": [["Tl", "2a", 0, 0, 0], ["Th", "2c", 0.5, 0.5, 0], ["Cl", "2d", 0.5, 0, 0.5], ["Cl", "4h", 0, 0.3018, 0.5], ["Cl", "4i", 0, 0, 0.2708]], "relaxed_in": "r²SCAN+rVV10", "starting_structure": "a calculated one from the Alexandria database"}, "values": {"r²SCAN_gap_without_the_coupling_eV": 4.23, "r²SCAN_gap_with_the_coupling_eV": 4.02, "valence_top_at": "zone-boundary point k = (0.5, 0, 0.5)", "conduction_bottom_at": "zone-boundary point k = (0, 0.5, 0.5)", "valence_spin_splitting_meV": 0, "valence_spin_splitting_coefficient_α_eV_Å": 0, "conduction_spin_splitting_meV": 0, "conduction_spin_splitting_coefficient_α_eV_Å": 0}, "ground_state": {"method": "r²SCAN+rVV10", "program": "dft", "energy_above_hull_meV_per_atom": 151, "magnetic_order": "none"}, "notes_on_the_results": {"notes": ["Without the coupling, neither edge is a threefold level that lies clear of the other bands, so no split-off energy is given."]}, "run_times": {"this_property": ["r²SCAN single point, 2 runs (7 atoms): 8 s (32 k-points) and 14 s (192 k-points) on 4 vCPUs (Intel Xeon).", "r²SCAN single point with band energies, 3 runs (7 atoms, 32 k-points): from 12 s (bands at 30 k-points) to 18 s (bands at 57 k-points) on 4 vCPUs (Intel Xeon), summing to 47 s.", "r²SCAN+SOC single point with band energies (7 atoms, 32 k-points, with a search for the band edges over many further k-points): 11 s on 16 vCPUs (Intel Xeon).", "Together these used 7.5 vCPU-minutes."]}}